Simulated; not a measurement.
{"formula": "La2MgPd3Zn4", "space_group": "P-4m2", "property": "plasma frequency and Fermi velocity", "method": {"name": "r²SCAN", "program": "The DFT code and BoltzTraP2 26.3.1", "known_error": "In our tests on 28 metals, its plasma frequencies missed the measured ones by 13% in the median and were mostly too high, most of all in the magnets Fe and FeSn, at 1.7 and 2.6 times the measured."}, "notes": ["BoltzTraP2 interpolated the bands from 654 irreducible k-points. The sums over the Fermi surface are at 300 K, without spin–orbit coupling. The plasma frequency is Drude's, unscreened. All electrons are taken to have one mean free path λ, which isn't calculated. Correlations that make electrons heavier are left out."], "values": {"plasma_frequency_eV": 4.28, "rms_fermi_velocity_1e5_m_per_s": 5.24, "resistivity_times_mean_free_path_1e-16_ohm_m2": 15.0, "lowest_plasma_frequency_eV": 2.98, "highest_plasma_frequency_eV": 4.8, "resistivity_times_mean_free_path_along_best_axis_1e-16_ohm_m2": 12.1, "resistivity_times_mean_free_path_along_worst_axis_1e-16_ohm_m2": 28.1}, "structure": {"cell": {"a": 4.115, "c": 11.742}, "sites": [["La", "2g", 0, 0.5, 0.265], ["Mg", "1a", 0, 0, 0], ["Pd", "1b", 0.5, 0.5, 0], ["Pd", "2g", 0, 0.5, 0.6342], ["Zn", "1c", 0.5, 0.5, 0.5], ["Zn", "1d", 0, 0, 0.5], ["Zn", "2g", 0, 0.5, 0.8565]], "relaxed_in": "r²SCAN", "starting_structure": "a calculated one from the Alexandria database"}, "ground_state": {"method": "r²SCAN", "program": "dft", "energy_above_hull_meV_per_atom": 54, "magnetic_order": "none"}, "notes_on_the_results": {"notes": ["The plasma frequency is 4.80 eV in the ab plane and 2.98 along c, with a root mean square of 4.28. On their own k-mesh, these sums have 0.51 states per eV and atom at the Fermi level.", "The resistivity times λ is 12.1 × 10⁻¹⁶ Ω m² in the ab plane and 28.1 along c, with a harmonic mean of 15.0."]}, "run_times": {"this_property": ["r²SCAN single point with band energies (10 atoms, 256 k-points, bands at 50 k-points): 24 s on 4 vCPUs (AMD EPYC).", "r²SCAN single point with band energies, 6 runs (10 atoms, 256 k-points): from 16 s (bands at 105 k-points) to 35 s (bands at 320 k-points) on 16 vCPUs (AMD EPYC), summing to 2.7 min.", "BoltzTraP2, band interpolation and Boltzmann transport, 4 runs (10 atoms): from 6 s (9 bands, 50 irreducible k-points) to 11 s (10 bands, 654 irreducible k-points) on 4 vCPUs (AMD EPYC), summing to 32 s.", "Together these used 47 vCPU-minutes."]}}